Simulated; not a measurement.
{"formula": "LiReO2F4", "space_group": "P-42_1m", "property": "infrared spectrum", "method": {"name": "r²SCAN+rVV10, from the harmonic vibrations at Γ and the Born charges, with the response to a field in r²SCAN", "program": "dft", "known_error": "In our tests of r²SCAN on 200 measured infrared and Raman lines of 41 crystals, half of the frequencies were within 1.6% and nine in ten within 7%, soft ones worst, but no intensity was compared with a measurement."}, "notes": ["By symmetry, the optical modes are 8A1 + 3B1, seen in Raman spectra alone; 7B2 + 12E, seen in both Raman and infrared spectra; and 3A2, seen in neither.", "Only a few kinds of bond are examined in naming a mode's motion, so it may also stretch others.", "The lines are at their harmonic, transverse frequencies, and a negative one is imaginary. Stability away from Γ wasn't calculated. Intensities are areas, averaged over directions and for a mole of the formula as it's written. A relative one has the largest as 100, and is null where symmetry forbids the line. Brackets give the direction of the field that is absorbed. Only the main shares of the kinetic energy are given.", "The values leave out spin–orbit coupling.", "The remaining notes are on the crystal's structure and ground state.", "The gap of a halide in r²SCAN+rVV10 is typically 25 to 35% too narrow, by our tests.", "With spin–orbit coupling a gap in r²SCAN+rVV10 is usually too narrow, so it needn't be nearer the real one than the gap without."], "caution": "Some of these results are doubtful; see the notes after them.", "values": {"infrared_active_lines": 19, "strongest_line_cm-1": 483, "its_intensity_km_per_mol": 469, "total_intensity_km_per_mol": 2417, "highest_polar_longitudinal_frequency_cm-1": 1064, "lines": [{"frequency_cm-1": -28, "symmetry": "B1", "relative_intensity": null, "raman_active": true, "kinetic_energy": "F 69%, O 31%"}, {"frequency_cm-1": 59, "symmetry": "E (⊥ c)", "relative_intensity": 0, "raman_active": true, "kinetic_energy": "Re 70%, F 19%"}, {"frequency_cm-1": 82, "symmetry": "A2", "relative_intensity": null, "raman_active": false, "kinetic_energy": "F 74%, O 26%"}, {"frequency_cm-1": 91, "symmetry": "A1", "relative_intensity": null, "raman_active": true, "kinetic_energy": "Re 70%, F 18%"}, {"frequency_cm-1": 129, "symmetry": "E (⊥ c)", "relative_intensity": 2, "raman_active": true, "kinetic_energy": "F 58%, O 38%"}, {"frequency_cm-1": 157, "symmetry": "E (⊥ c)", "relative_intensity": 5, "raman_active": true, "kinetic_energy": "F 58%, O 37%"}, {"frequency_cm-1": 177, "symmetry": "B1", "relative_intensity": null, "raman_active": true, "kinetic_energy": "F 61%, O 39%"}, {"frequency_cm-1": 216, "symmetry": "E (⊥ c)", "relative_intensity": 35, "raman_active": true, "kinetic_energy": "Li 44%, F 38%"}, {"frequency_cm-1": 222, "symmetry": "A2", "relative_intensity": null, "raman_active": false, "kinetic_energy": "F 60%, O 40%"}, {"frequency_cm-1": 239, "symmetry": "E (⊥ c)", "relative_intensity": 16, "raman_active": true, "kinetic_energy": "F 52%, Li 28%, O 19%"}, {"frequency_cm-1": 252, "symmetry": "E (⊥ c)", "relative_intensity": 67, "raman_active": true, "kinetic_energy": "F 44%, O 34%, Re 21%"}, {"frequency_cm-1": 252, "symmetry": "A1", "relative_intensity": null, "raman_active": true, "kinetic_energy": "F 85%"}, {"frequency_cm-1": 270, "symmetry": "E (⊥ c)", "relative_intensity": 22, "raman_active": true, "kinetic_energy": "F 43%, Li 41%"}, {"frequency_cm-1": 272, "symmetry": "B2 (∥ c)", "relative_intensity": 5, "raman_active": true, "kinetic_energy": "F 88%"}, {"frequency_cm-1": 328, "symmetry": "E (⊥ c)", "relative_intensity": 0, "raman_active": true, "kinetic_energy": "F 66%, O 26%"}, {"frequency_cm-1": 340, "symmetry": "B2 (∥ c)", "relative_intensity": 2, "raman_active": true, "kinetic_energy": "F 74%"}, {"frequency_cm-1": 340, "symmetry": "B1", "relative_intensity": null, "raman_active": true, "kinetic_energy": "F 70%, O 30%"}, {"frequency_cm-1": 348, "symmetry": "A1", "relative_intensity": null, "raman_active": true, "kinetic_energy": "F 84%"}, {"frequency_cm-1": 351, "symmetry": "A2", "relative_intensity": null, "raman_active": false, "kinetic_energy": "F 66%, O 34%"}, {"frequency_cm-1": 357, "symmetry": "E (⊥ c)", "relative_intensity": 14, "raman_active": true, "kinetic_energy": "Li 58%, F 24%"}, {"frequency_cm-1": 394, "symmetry": "A1", "relative_intensity": null, "raman_active": true, "kinetic_energy": "Li 77%, F 17%"}, {"frequency_cm-1": 397, "symmetry": "B2 (∥ c)", "relative_intensity": 11, "raman_active": true, "kinetic_energy": "O 78%, Li 16%"}, {"frequency_cm-1": 412, "symmetry": "A1", "relative_intensity": null, "raman_active": true, "kinetic_energy": "O 79%"}, {"frequency_cm-1": 452, "symmetry": "E (⊥ c)", "relative_intensity": 33, "raman_active": true, "kinetic_energy": "F 88%"}, {"frequency_cm-1": 455, "symmetry": "B2 (∥ c)", "relative_intensity": 11, "raman_active": true, "kinetic_energy": "Li 48%, F 38%"}, {"frequency_cm-1": 483, "symmetry": "B2 (∥ c)", "relative_intensity": 100, "raman_active": true, "kinetic_energy": "F 75%, Li 21%"}, {"frequency_cm-1": 518, "symmetry": "A1", "relative_intensity": null, "raman_active": true, "kinetic_energy": "F 88%"}, {"frequency_cm-1": 625, "symmetry": "E (⊥ c)", "relative_intensity": 82, "raman_active": true, "kinetic_energy": "F 86%"}, {"frequency_cm-1": 652, "symmetry": "B2 (∥ c)", "relative_intensity": 17, "raman_active": true, "kinetic_energy": "F 96%"}, {"frequency_cm-1": 670, "symmetry": "A1", "relative_intensity": null, "raman_active": true, "kinetic_energy": "F 94%"}, {"frequency_cm-1": 1016, "symmetry": "E (⊥ c)", "relative_intensity": 67, "raman_active": true, "kinetic_energy": "O 90%", "motion": "stretches Re–O"}, {"frequency_cm-1": 1049, "symmetry": "B2 (∥ c)", "relative_intensity": 28, "raman_active": true, "kinetic_energy": "O 94%", "motion": "stretches Re–O"}, {"frequency_cm-1": 1064, "symmetry": "A1", "relative_intensity": null, "raman_active": true, "kinetic_energy": "O 94%", "motion": "stretches Re–O"}]}, "structure": {"cell": {"a": 4.644, "c": 8.763}, "sites": [["Li", "2c", 0, 0.5, 0.0801], ["Re", "2c", 0, 0.5, 0.7219], ["O", "4e", 0.2, 0.7, 0.6023], ["F", "4e", 0.1885, 0.6885, 0.9047], ["F", "4e", 0.2195, 0.7195, 0.2402]], "relaxed_in": "r²SCAN+rVV10", "starting_structure": "a measured one from the Crystallography Open Database"}, "ground_state": {"method": "r²SCAN+rVV10", "program": "dft", "energy_above_hull_meV_per_atom": 0, "magnetic_order": "none"}, "notes_on_the_results": {"notes": ["The second strongest line, at 625 cm⁻¹, is 82% as strong as the strongest, so a small error could make them change places.", "The Born charges, as means over directions and each element's atoms, are 1.25 for Li, 4.72 for Re, −0.87 for O and −1.05 for F. A line's dipole needn't follow from the mean Born charges, since their principal values run from −1.77 to −0.31 for O and from −2.04 to −0.44 for F.", "The lowest vibration at Γ, at 28i cm⁻¹, is too near zero to tell whether the crystal would distort."]}, "run_times": {"this_property": ["r²SCAN+rVV10 finite-difference Γ-point phonons with their ground state (16 atoms, 75 k-points): 52 s on 16 vCPUs (AMD EPYC).", "r²SCAN DFPT permittivity and Born charges with their ground state (16 atoms, 75 k-points, further k-points of its own for the field's response): 13 s on 16 vCPUs (AMD EPYC).", "Together these used 17 vCPU-minutes."]}}